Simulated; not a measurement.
{"formula": "Rb4TlCl5", "space_group": "I4/m", "property": "relaxed structure and formation energy", "method": {"name": "r²SCAN+rVV10", "program": "our DFT code"}, "notes": ["A learned potential took the relaxation's first steps, and DFT finished it. No distortion of lower symmetry was looked for, except any that an order of spins or orbitals brings, so the crystal may be unstable against one.", "The values with spin–orbit coupling rest on a further run, with no atom moved. All the others leave it out. In our tests on six compounds, our DFT code and VASP differed by 0.01 eV per atom on average in the coupling's effect on the formation energy.", "The hull is built from a list of measured and predicted phases of these elements, in the same method. Most of those were relaxed by a learned potential and then loosely by DFT, which in a few left the potential's cell as it was.", "Without spin–orbit coupling, which lowers free atoms of Tl, Pb, Bi and Po, the cohesive energy is too high.", "A label such as Cl1 counts that element's sites, in the structure's order.", "The formation energy is relative to bcc Rb, hcp Tl and Cl₂ molecules.", "Our list of phases has no other structure of this formula, so none was compared.", "Without spin–orbit coupling, the gap in r²SCAN+rVV10 of a halide of Tl or Pb is typically about 10% too narrow.", "With spin–orbit coupling a gap in r²SCAN+rVV10 is usually too narrow, so it needn't be nearer the real one than the gap without."], "structure": {"cell": {"a": 10.286, "c": 6.506}, "sites": [["Rb", "8h", 0.2011, 0.4002, 0], ["Tl", "2a", 0, 0, 0], ["Cl", "2b", 0, 0, 0.5], ["Cl", "8h", 0.0982, 0.703, 0]], "relaxed_in": "r²SCAN+rVV10", "before_relaxation": {"source": "a calculated one from the Alexandria database", "space_group": "I4/m", "cell": {"a": 10.525, "c": 6.653}, "sites": [["Rb", "8h", 0.2011, 0.3999, 0], ["Tl", "2a", 0, 0, 0], ["Cl", "2b", 0, 0, 0.5], ["Cl", "8h", 0.098, 0.7031, 0]]}}, "values": {"formation_energy_eV_per_atom": -2.057, "energy_above_hull_meV_per_atom": 11, "cohesive_energy_eV_per_atom": 3.28, "band_gap_eV": 4.5, "gap_is_direct": false, "least_direct_gap_eV": 4.51, "density_g_per_cm3": 3.49, "volume_Å3_per_atom": 34.42, "magnetic_order": "none", "formation_energy_with_spin_orbit_eV_per_atom": -2.04, "band_gap_with_spin_orbit_eV": 4.02, "least_direct_gap_with_spin_orbit_eV": 4.02, "dimensions_of_bonding": 3, "is_polar": false, "nearest_neighbours_Å": {"Tl–Cl": 3.22, "Rb–Cl": 3.24}, "neighbours": {"Rb": "6 Cl at 3.24 to 3.29 Å [RbCl₆ octahedron]", "Tl": "6 Cl (4 at 3.22 and 2 at 3.25 Å) [TlCl₆ octahedron]", "Cl1": "4 Rb at 3.24 Å and 2 Tl at 3.25 Å", "Cl2": "1 Tl at 3.22 Å and 5 Rb (2 at 3.25, 2 at 3.26 and 1 at 3.29 Å)"}, "lowest_mixture_of_other_formulas": [{"formula": "RbCl", "space_group": "Pm-3m", "share_of_atoms": 0.8, "formation_energy_eV_per_atom": -2.282, "structure_is_from": "the Materials Project"}, {"formula": "TlCl", "space_group": "Pm-3m", "share_of_atoms": 0.2, "formation_energy_eV_per_atom": -1.214, "structure_is_from": "the Materials Project"}], "energy_above_that_mixture_meV_per_atom": 11}, "notes_on_the_results": {"notes": ["Through its 6 Cl, Tl shares corners with 2 Tl (Tl–Cl–Tl 180°). That count leaves out Rb.", "The RbCl in the mixture lies 5 meV per atom below its usual form, which is in space group Fm-3m (COD 9009736).", "The relaxed crystal is itself among the listed phases, one from OQMD.", "No moments survive from a start with parallel spins.", "The band gap is indirect, from the zone-boundary point k = (0.5, 0.5, 0.5) to a point near k = (0.16, 0, 0.49). The least direct gap lies at the zone-boundary point k = (0.5, 0, 0.5). Here k is in the reciprocal axes of the conventional cell."], "on_the_method": {"known_error": "On compounds with a large volume per atom in our tests, it missed measured formation enthalpies by 0.06 eV per atom and volumes by 1.7% on average. Its competing phases and elements may have used any of our builds. Put on one zero, their energies agreed within 0.13 meV per atom in nine of ten, but about one magnetic run in fifty ended in another state."}}, "run_times": {"relaxation_and_ground_state": ["The learned potential PET-MAD, first guess at the structure, which DFT may not use (10 atoms): 9 s on 4 vCPUs (Intel Xeon).", "Our DFT code, r²SCAN+rVV10 single point, 2 runs (10 atoms): 8 s (3×3×3 k-mesh) and 17 s (32 k-points, spin-polarised) on 4 vCPUs (Intel Xeon).", "Our DFT code, r²SCAN+rVV10 relaxation (10 atoms, 32 k-points, 5 steps): 10 s on 4 vCPUs (AMD EPYC).", "Our DFT code, r²SCAN+rVV10 relaxation (10 atoms, 108 k-points, 2 steps): 4 s on 16 vCPUs (AMD EPYC).", "Our DFT code, r²SCAN+rVV10 single point with band energies (10 atoms, 32 k-points, bands at 38 k-points): 17 s on 4 vCPUs (Intel Xeon).", "Our DFT code, r²SCAN+rVV10 single point with band energies (10 atoms, 32 k-points, bands at 43 k-points): 5 s on 16 vCPUs (AMD EPYC).", "Our DFT code, r²SCAN+rVV10+SOC single point with band energies, 2 runs (10 atoms, 3×3×3 k-mesh): 5 s (with a search for the band edges over many further k-points) and 6 s (bands at 10 k-points) on 16 vCPUs (AMD EPYC).", "Together these used 9.4 vCPU-minutes."]}}